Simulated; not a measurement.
{"formula": "NiP2", "space_group": "C2/c", "property": "phonon spectrum", "method": {"name": "harmonic phonons by finite displacements in r²SCAN", "program": "The DFT code for the forces and phonopy 4.13 for the interpolation, with our own scripts for the force constants and sums", "known_error": "In our tests of r²SCAN on insulators without moments, the highest optical frequency at Γ, without any longitudinal shift, was typically 1.3% from the measured one (91 crystals) and the entropy at 298 K 1.2% (62), with nine in ten within about 6 and 4%, but one soft polar mode was 30% too low."}, "notes": ["The force constants are from frozen waves at 10 distinct wavevectors, on a superlattice that is at least 11 Å across.", "The LO–TO splitting is from Born charges and ε∞ found by perturbation theory with r²SCAN.", "The sums over the modes are given whether or not the crystal survives to each temperature, and leave out anharmonicity and thermal expansion.", "An instability between the calculated wavevectors could be missed, as could a weak one to a uniform strain.", "The Debye temperature is that of a Debye spectrum with the same mean frequency, and can lie far from the usual one, which rests on the sound waves.", "The dispersion's lines are in the reciprocal axes of the conventional cell, and run from Γ up to the wave that doubles the primitive cell. A point with * is interpolated, which is least sure for the lowest branches, and can make a real mode imaginary. At ζ = 0 the longitudinal modes have their shift for that direction.", "Wavevectors q are in the reciprocal axes of the conventional cell.", "The remaining notes are on the crystal's structure and ground state.", "A real form can lie above another if it is made at high pressure or temperature. DFT can also misrank two forms, as r²SCAN puts rutile above anatase, and hcp Co above bcc."], "caution": "The crystal's structure or ground state is in some doubt; see the notes after the results.", "structure": {"cell": {"a": 6.472, "b": 5.574, "c": 5.596, "beta": 119.16}, "sites": [["Ni", "4c", 0.25, 0.25, 0], ["P", "8f", 0.1953, 0.115, 0.3332]], "relaxed_in": "r²SCAN", "starting_structure": "a measured one from the Crystallography Open Database"}, "values": {"has_imaginary_modes": false, "highest_frequency_cm-1": 497, "optical_frequencies_at_gamma_cm-1": [120, 188, 216, 248, 256, 326, 336, 372, 407, 411, 416, 427, 444, 464, 470], "frequencies_at_zone_boundary_cm-1": {"q = (1, 0, 0)": [83, 96, 139, 158, 174, 226, 226, 232, 325, 325, 391, 394, 408, 414, 435, 443, 456, 497], "q = (1/2, 1/2, 0)": [88, 135, 158, 165, 200, 207, 240, 256, 298, 306, 387, 391, 421, 422, 428, 429, 473, 475], "q = (1/2, 1/2, 1/2)": [105, 116, 143, 186, 195, 239, 257, 273, 280, 297, 384, 391, 405, 410, 428, 443, 474, 488], "q = (0, 0, 1/2)": [108, 108, 165, 165, 198, 198, 237, 237, 312, 312, 390, 390, 420, 420, 431, 431, 469, 469], "q = (1, 0, 1/2)": [133, 133, 172, 172, 193, 193, 245, 245, 290, 290, 396, 396, 420, 420, 434, 434, 473, 473]}, "dispersion_cm-1": {"(ζ, 0, 0)": {"ζ = 0": [0, 0, 0, 120, 188, 216, 249, 256, 326, 336, 372, 407, 411, 416, 427, 444, 464, 470], "ζ = 1/4*": [41, 43, 72, 124, 200, 205, 246, 255, 325, 335, 376, 403, 408, 418, 427, 444, 461, 471], "ζ = 1/2": [71, 78, 114, 135, 182, 225, 238, 246, 324, 333, 385, 396, 403, 428, 429, 440, 454, 476], "ζ = 3/4*": [82, 94, 142, 149, 164, 223, 235, 239, 324, 328, 388, 399, 403, 420, 432, 447, 451, 488], "ζ = 1": [83, 96, 139, 158, 174, 226, 226, 232, 325, 325, 391, 394, 408, 414, 435, 443, 456, 497]}, "(0, ζ, 0)": {"ζ = 0": [0, 0, 0, 124, 188, 216, 248, 257, 335, 336, 372, 407, 414, 424, 427, 444, 464, 470], "ζ = 1/4*": [42, 85, 125, 129, 178, 222, 241, 255, 316, 325, 386, 401, 412, 417, 436, 439, 471, 471], "ζ = 1/2": [91, 126, 154, 159, 196, 222, 232, 248, 292, 307, 397, 398, 405, 419, 426, 448, 467, 483], "ζ = 3/4*": [113, 127, 143, 164, 166, 211, 234, 239, 310, 316, 395, 400, 406, 413, 429, 452, 456, 493], "ζ = 1": [83, 96, 139, 158, 174, 226, 226, 232, 325, 325, 391, 394, 408, 414, 435, 443, 456, 497]}, "(0, 0, ζ)": {"ζ = 0": [0, 0, 0, 120, 188, 216, 252, 256, 326, 343, 372, 411, 415, 416, 427, 444, 464, 470], "ζ = 1/8*": [31, 47, 67, 122, 188, 214, 246, 258, 325, 339, 376, 409, 414, 417, 429, 443, 465, 470], "ζ = 1/4*": [61, 90, 126, 130, 190, 207, 230, 262, 319, 330, 382, 401, 412, 419, 431, 439, 467, 469], "ζ = 3/8*": [88, 116, 138, 173, 200, 201, 209, 259, 312, 320, 388, 394, 414, 422, 432, 434, 469, 469], "ζ = 1/2": [108, 108, 165, 165, 198, 198, 237, 237, 312, 312, 390, 390, 420, 420, 431, 431, 469, 469]}}, "density_of_states": {"bin_width_cm-1": 25, "percent_of_modes": [0, 0, 1, 3, 6, 6, 5, 6, 6, 6, 5, 4, 6, 1, 0, 10, 12, 11, 7, 5]}, "mean_frequency_cm-1": 303, "mean_frequency_by_element_cm-1": {"Ni": 223, "P": 343}, "debye_temperature_of_the_mean_frequency_K": 582, "widest_gap_cm-1": 26, "branch_groups": [{"branches": 10, "range_cm-1": [0, 346], "kinetic_energy_percent": {"Ni": 51, "P": 49}}, {"branches": 8, "range_cm-1": [372, 497], "kinetic_energy_percent": {"P": 89, "Ni": 11}}], "zero_point_energy_meV_per_atom": 56.4, "vibrational_free_energy_meV_per_atom": {"50 K": 56, "100 K": 55, "200 K": 46, "298 K": 29, "600 K": -63, "1000 K": -241}, "vibrational_entropy_J_per_K_mol_atoms": {"50 K": 1.0, "100 K": 4.4, "200 K": 13.1, "298 K": 20.6, "600 K": 36.3, "1000 K": 48.7}, "isochoric_heat_capacity_J_per_K_mol_atoms": {"50 K": 2.5, "100 K": 8.3, "200 K": 16.8, "298 K": 20.5, "600 K": 23.7, "1000 K": 24.5}, "isochoric_specific_heat_at_298_K_J_per_g_K": 0.511, "mean_on_site_force_constant_N_per_m": {"Ni": 210, "P": 240}, "rms_displacement_along_one_axis_at_298_K_Å": {"Ni": 0.073, "P": 0.069}, "rms_displacement_along_one_axis_at_0_K_Å": {"Ni": 0.04, "P": 0.044}, "rms_displacement_by_axis_at_298_K_Å": {"Ni": {"a": 0.086, "b": 0.059, "c": 0.058}, "P": {"a": 0.079, "b": 0.061, "c": 0.06}}}, "measured": ["Measured on NiP2 (cubic pyrite type, Pa-3): heat capacity 66.96 J/(mol K) (ceramic, 303.64 K, calorimetry with 4He cooling).", "Measured: standard entropy 73.3 J/(mol K), or 24.4 J/(K·mol of atoms) (298 K).", "Measured: standard entropy 73.3 J/(mol K) (298 K)."], "ground_state": {"method": "r²SCAN", "program": "dft", "energy_above_hull_meV_per_atom": 20, "magnetic_order": "none"}, "notes_on_the_results": {"notes": ["The optical frequencies at Γ are without the shift of the longitudinal modes, which takes none above the highest.", "The zone's boundary is listed only where a wave doubles the cell. The softest mode there has 61% of its kinetic energy on Ni and 39% on P, and moves the atoms mostly along b. Ni moves furthest.", "The remaining notes are on the crystal's structure and ground state.", "The crystal lies 20 meV per atom above another structure of this formula, one built by analogy with a form of CoP₂, in space group Pnnm.", "In r²SCAN, a gap as narrow as this crystal's is often half the real one, or less."]}, "run_times": {"this_property": ["r²SCAN single point (6 atoms, 640 k-points): 23 s on 4 vCPUs (Intel Xeon).", "r²SCAN single point, 71 runs: from 6 s (6 atoms, 640 k-points) to 92 s (24 atoms, 160 k-points) on 16 vCPUs, summing to 31 min.", "r²SCAN DFPT permittivity and Born charges with their ground state (6 atoms, 441 k-points, further k-points of its own for the field's response): 25 s on 16 vCPUs (AMD EPYC).", "phonopy, phonon spectrum and thermal properties from given force constants (6 atoms): 2 s on 4 vCPUs (AMD EPYC).", "phonopy, phonon density of states from given force constants (6 atoms): 2 s on 4 vCPUs (AMD EPYC).", "phonopy, phonon dispersion from given force constants (6 atoms): 1 s on 4 vCPUs (AMD EPYC).", "Together these used 8.4 vCPU-hours."]}}